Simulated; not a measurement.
{"formula": "Ce4MoO10", "space_group": "R-3m", "property": "electric field gradients and quadrupole couplings", "method": {"name": "r²SCAN+U (U = 1 eV on Ce and 2.7 eV on Mo)", "program": "dft", "known_error": "In our tests on 74 crystals, none a known magnet or with a U, 83 quadrupole couplings lay typically 10% from the measured ones, but small ones can be far off, and in four salts with nearly degenerate d orbitals Fe's Mössbauer splittings were mostly 1.6 to 3 times too large."}, "notes": ["The gradients are for atoms at rest. Vzz is the tensor's principal value of largest size. A coupling is the size of eQVzz/h, for the isotope's tabulated quadrupole moment Q (Stone, IAEA, INDC(NDS)-0833, 2021). A site's number counts its element's sites in the structure's order.", "Spin–orbit coupling is left out, which can move the gradients at and beside Ce. In our tests it moved some heavy elements' by next to nothing, and Bi's in Bi₂Se₃ by over half.", "The gradients are those of the magnetic state, whose order, uneven filling of the orbitals or slight distortion can give a site a gradient or an asymmetry that the structure's symmetry forbids. Where it makes a site's atoms differ, the largest is given. An NQR line leaves out the hyperfine field of that order, which would split it.", "The remaining notes are on the crystal's structure and ground state.", "The gap in r²SCAN+U may be too narrow, but a U on Mo or W can also open a gap in a crystal that is really a metal.", "r²SCAN+U can choose the wrong magnetic order, or give one to a crystal that really has none."], "caution": "The crystal's structure or ground state is in some doubt; see the notes after the results.", "values": {"sites": {"Ce1": {"Vzz_1e21_V_per_m2": null}, "Ce2": {"Vzz_1e21_V_per_m2": null}, "Mo": {"Vzz_1e21_V_per_m2": -10.5, "asymmetry": 0.0, "isotope": "95Mo", "quadrupole_coupling_size_MHz": 5.6, "highest_NQR_line_MHz": 1.68}, "O1": {"Vzz_1e21_V_per_m2": 2.61, "asymmetry": 0.0, "Vzz_axis": "along c (towards a neighbouring Mo)", "isotope": "17O", "quadrupole_coupling_size_MHz": 1.62, "highest_NQR_line_MHz": 0.485}, "O2": {"Vzz_1e21_V_per_m2": 0.041, "asymmetry": 0.0, "Vzz_axis": "along c (towards a neighbouring Ce)", "isotope": "17O", "quadrupole_coupling_size_MHz": 0.025, "highest_NQR_line_MHz": 0.008}, "O3": {"Vzz_1e21_V_per_m2": 0.025, "asymmetry": 0.0, "Vzz_axis": "along c (towards a neighbouring Ce)", "isotope": "17O", "quadrupole_coupling_size_MHz": 0.015, "highest_NQR_line_MHz": 0.005}, "O4": {"Vzz_1e21_V_per_m2": -4.33, "asymmetry": 0.0, "Vzz_axis": "along c (towards a neighbouring Ce)", "isotope": "17O", "quadrupole_coupling_size_MHz": 2.68, "highest_NQR_line_MHz": 0.804}, "O5": {"Vzz_1e21_V_per_m2": 0.078, "asymmetry": 0.0, "Vzz_axis": "along c (towards a neighbouring Ce)", "isotope": "17O", "quadrupole_coupling_size_MHz": 0.048, "highest_NQR_line_MHz": 0.014}}}, "structure": {"cell": {"a": 3.775, "c": 46.394}, "sites": [["Ce", "6c", 0, 0, 0.2013], ["Ce", "6c", 0, 0, 0.3961], ["Mo", "3a", 0, 0, 0], ["O", "6c", 0, 0, 0.0449], ["O", "6c", 0, 0, 0.1495], ["O", "6c", 0, 0, 0.2532], ["O", "6c", 0, 0, 0.3455], ["O", "6c", 0, 0, 0.448]], "relaxed_in": "r²SCAN+U (U = 1 eV on Ce and 2.7 eV on Mo)", "starting_structure": "a calculated one from the Alexandria database"}, "ground_state": {"method": "r²SCAN+U", "program": "dft", "energy_above_hull_meV_per_atom": 47, "magnetic_order": "ferromagnetic", "kind_of_order_is_decided_in_this_method": false}, "notes_on_the_results": {"notes": ["In 10²¹ V/m², Vzz comes out as +5.45 (asymmetry 0.00) at Ce1 and +1.99 (asymmetry 0.00) at Ce2. That isn't given as a value, since the f shell may be partly filled, and this calculation can't be relied on for which of its orbitals are filled.", "By Löwdin's projections, O1's p orbital along the axis of Vzz holds 1.60 electrons, and the two across it 1.63 each on average; O4's p orbital along the axis of Vzz holds 1.68 electrons, and the two across it 1.61 each on average; O5's p orbital along the axis of Vzz holds 1.61 electrons, and the two across it 1.60 each on average. These counts move charge from anions to cations, so they compare only between sites with like neighbours, and to about 0.03 electron. In our tests an imbalance of under 0.2 electron followed the gradient poorly.", "The remaining notes are on the crystal's structure and ground state.", "The magnetic order is undecided, since the lowest states are too close to rank with confidence.", "The electrons with a U may settle in several states, and this is the lowest that a search found in this cell.", "A U works against bonds between atoms of Mo or W, and favours moments in their place. In this crystal, atoms of Mo or W have moments, and their polyhedra share edges or faces. Not all such neighbours really bond. But if these do, their moments, their couplings and the gap may be false, and a form with shorter bonds may be more stable. An oxide may also seem much more stable than it is: of 36 with such moments, the U lowered the energy above the hull in 28, and by over 100 meV per atom in 11."]}, "run_times": {"this_property": ["r²SCAN+U single point with electric field gradients (15 atoms, 200 k-points, spin-polarised): 3.0 min on 4 vCPUs (Intel Xeon).", "r²SCAN+U single point (15 atoms, 200 k-points, spin-polarised): 3.0 min on 4 vCPUs (Intel Xeon).", "Together these used 24 vCPU-minutes."]}}